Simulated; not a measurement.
{"formula": "Ca2LaPt3", "space_group": "Cmmm", "property": "optical response and colour of a metal", "method": {"name": "r²SCAN", "program": "dft", "known_error": "In our tests on 21 metals, its reflectance near 633 nm missed the measured one by 4 percentage points in the median, but by 19 to 28 in copper, TiN and AuAl₂, and in an earlier test by 38 in VN."}, "notes": ["The spectrum is that of independent particles, without local fields or spin–orbit coupling. The free electrons' damping isn't calculated, but taken as 0.1 eV. The transitions between bands are smeared by 0.1 eV, and their lifetimes, which would smooth peaks and dips, are left out.", "A reflectance is a flat surface's at normal incidence, and the colour is that of its mirror reflection in daylight. They and ε are means over polarisations. The film is free-standing and has that mean ε, and the sunlight is AM1.5G. The sphere is far smaller than the wavelength, and a value for a range is a mean over photon energy.", "r²SCAN misplaces the f levels of La, so the transitions from or to them are unreliable.", "The lowest plasmon is taken as the first energy at which ε₁ rises through zero with an ε₂ under 2, or under 5 if that zero is sharp. The strongest peak of energy loss can lie far higher. Over 8 eV ε₁ often grazes zero, so the plasmon can be many eV wide, and another zero could have counted. Its energy hasn't been tested against measurement."], "structure": {"cell": {"a": 5.021, "b": 15.018, "c": 7.038}, "sites": [["Ca", "2a", 0, 0, 0], ["Ca", "2d", 0, 0, 0.5], ["Ca", "4i", 0, 0.3333, 0], ["La", "4j", 0, 0.338, 0.5], ["Pt", "4l", 0, 0.5, 0.2439], ["Pt", "8n", 0, 0.1683, 0.2505]], "relaxed_in": "r²SCAN", "starting_structure": "a calculated one from the Alexandria database"}, "values": {"unscreened_plasma_energy_of_free_electrons_eV": 4.79, "least_unscreened_plasma_energy_over_polarisations_eV": 4.74, "polarisation_of_plasmon_and_onset": "none, as they are those of the mean ε", "lowest_plasmon_eV": 10.81, "interband_onset_eV": null, "reflectance_percent": {"450 nm": 47, "550 nm": 59, "633 nm": 60, "650 nm": 60}, "permittivity_at_633_nm": {"ε1": -5.9, "ε2": 20}, "interband_ε2": {"0.5 eV": 23, "0.75 eV": 8.6, "1 eV": 12, "1.25 eV": 24, "1.5 eV": 26, "2 eV": 19, "3 eV": 8.6, "5 eV": 7.4}, "plasmonic_quality_−ε1/ε2_at_633_nm": 0.29, "colour_CIELAB": {"L*": 81, "a*": -2, "b*": 10, "C*": 10}, "sunlight_absorbed_by_an_opaque_piece_percent": 42, "daylight_through_a_10_nm_film_percent": 28, "width_of_hyperbolic_range_eV": 0.0, "absorption_of_a_small_sphere_in_water_um2_per_um3": {"400 to 700 nm": 22, "700 to 1350 nm": 6.1}, "mean_interband_ε2_from_800_to_2500_nm": 17}, "ground_state": {"method": "r²SCAN", "program": "dft", "energy_above_hull_meV_per_atom": 46, "magnetic_order": "none"}, "notes_on_the_results": {"notes": ["The free electrons' plasma energy is 4.79 eV (4.9 along a, 4.8 along b and 4.7 along c). The mean ε₁ first rises through zero at 1.01 eV, but with an ε₂ of 15 that is too damped to count as a plasmon. The lowest zero that is sharp, or has little loss, is the plasmon at 10.81 eV.", "Up to 8 eV, the mean ε₂ of the transitions between bands has a local peak of 28 at 1.4 eV. It is already over 1 at 0.3 eV, the lowest energy that is looked at, so no onset is given. A clear window, in which it stays under 1 just above the plasmon, is looked for only where the plasmon lies under 5 eV.", "The absorption of a small sphere of it in water has no strong, clear peak between 0.5 and 5 eV, but rises to 52 μm² per μm³ by 5 eV. The sphere's plasmon needs ε₁ near −3.5 and a small ε₂.", "From 3.66 eV to 3.91 eV, ε₁ is negative for one polarisation and positive for another, and that is the widest of several such stretches. But to count as hyperbolic it has to be larger in size than ε₂ in both, and no such range is 0.05 eV wide. Within that stretch it comes nearest at 3.72 eV, where ε is 0.26 + 6.8i along a, 0.03 + 7.0i along b and −0.24 + 7.3i along c."]}, "run_times": {"this_property": ["r²SCAN single point with independent-particle optics (12 atoms, 216 k-points, 108-point k-mesh for the optics, 237 bands, k·p interpolation between the k-points): 3.5 min on 4 vCPUs (AMD EPYC)."]}}